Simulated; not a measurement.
{"property": "core-level binding energies and their shifts (XPS)", "surface": "Ge(100)-(2×1), with one H on each dimer atom", "species": "What this step leaves on the surface.", "step": "Ligand exchange on a hydrogen-ended face, on Ge(100)-(2×1), with one H on each dimer atom: Hf(NEtMe)₄ binds at Ge–H and loses NEtMe as HNEtMe", "equation": "Ge–H* + Hf(NEtMe)₄ → Ge–Hf(NEtMe)₃* + HNEtMe", "notation": "A star marks what is bound to the surface. NEtMe is ethylmethylamido.", "molecules": ["Hf(NEtMe)₄, tetrakis(ethylmethylamido)hafnium (TEMAH)", "HNEtMe, ethylmethylamine"], "structure_from": "r²SCAN+rVV10 in our DFT code relaxed it, after a search with a learned potential. In that functional the step's energy is -0.56 eV, where a negative one is downhill. That doesn't show that the step occurs, and the product may have lower forms.", "series": ["Core levels after a step on several surfaces: Hf(NEtMe)₄ binds at X–H and loses NEtMe as HNEtMe, changing the surface", "Core levels after a step on Ge(100)-(2×1), with one H on each dimer atom: HfL₄ binds at Ge–H and loses L as HL, changing the ligand L"], "slab": "The slab was cut from the bulk crystal, with 7 atomic layers and an H-capped back. The lowest 2 layers and their H are held. Here its cell has 56 Ge, 47 H, Hf, 9 C and 3 N in all, on 1.28 nm², which makes 0.78 of the added species per nm².", "definition": "A binding energy is the energy that takes one electron out of that atom's core shell, with the other electrons relaxed and the nuclei held, as in the main line of an X-ray photoelectron spectrum (XPS). It counts from the clean face's vacuum level, with the substrate's own lines held where they are on the clean face, as spectra are aligned in practice. A measured spectrum counts from the sample's Fermi level, and so lies several eV lower, so it's the distances between the lines here, the substrate's included, that compare with one. A shift is this line less the other, so that a positive one is a higher binding energy. Its initial-state part is the change in the depth of the shell's Kohn–Sham level without a hole, and its final-state part is the rest, which is negative where the hole is better screened. Satellites, multiplets and vibrations are left out.", "method": "Plane-wave PAW DFT in VASP 6.6.1, in r²SCAN, HSE06 and PBEsol, all on that one structure, with a cutoff of 450 eV, real-space projectors, Gaussian smearing of 0.05 eV, a shifted 2×2 mesh, and the Coulomb kernel cut off across the vacuum. The PAW files are Ge_d, H, Hf_sv_GW, C and N_GW. Each energy is the difference of two self-consistent total energies, with and without the hole (ΔSCF). The hole is spherical and has no spin, and the rest of the core is frozen. The runs have no spin. The electron leaves the slab. Our own classical correction turns the thin slab, with a hole in every cell, into a thick solid with one hole. It treats the hole as a charge in a layered dielectric (after Komsa and Pasquarello, Phys. Rev. Lett. 110, 095505, 2013), whose permittivity is the slab's own answer to a field in r²SCAN. With a hole the bands' fillings are held, with few or no empty bands, so VASP's warnings of too few bands and of their order are expected. The energy is minimised until a step gains under 3 meV, or for at most 16 steps (twice, if those still gain over 30), in PBEsol from the ground state's orbitals, and then in each other functional from the last one's. That aims at the state which grows out of the ground state, though where the hole pulls an empty level down, electrons can drift into it. Ge's 3d shell is in the valence, so a hole in its 3p shell stands in for one in 3d. HSE06 took one point of that mesh, plus r²SCAN's change from there to the whole mesh. Charges are Bader's, from critic2, and count the hole's own. They're only a rough guide to a shift, since a hole makes its atom's basin swell, and the border between two atoms of one element moves easily. So a species' gain of Bader electrons overstates what the hole draws from the slab, most of all where its atom is bonded to the surface. A bond here is a distance within about 0.4 Å of the sum of two covalent radii.", "scale": "The calculation gives only differences, so each functional is made to match one measured line of each element, which no shift depends on: Hf 4f7/2 at 14.2 eV from the Fermi level in hafnium (as given by the X-Ray Data Booklet), with HSE06 made to match r²SCAN on HfCl4 gas instead; N 1s at 405.52 eV in NH3 gas (as given by Jana and Herbert, 2023); C 1s at 290.84 eV in CH4 gas (as given by Wang and Chong, 2025); Ge 3d5/2 at 36.85 eV in GeH4 gas (our estimate from the unresolved doublet's 36.9 eV in Perry and Jolly, 1973, on a later calibration). ", "known_errors": "Our lab check was on bare and ended faces of Si, Ge, diamond and SiC, small organic molecules on Si and Ge, and bare III–V faces. r²SCAN missed 31 measured shifts between two lines of one element in one sample by 0.12 eV on average, or 25% of their mean size (HSE06 by 0.12 eV and PBEsol by 0.14 eV), and by 0.6 at most, and had the right sign in 24 of the 25 of 0.2 eV or more. It missed 6 distances between lines of unlike elements by 0.17 eV on average, or 0.06% (HSE06 by 0.16 eV and PBEsol by 0.24 eV), and by 0.3 at most. In a change of those from one species or surface to another it missed by 0.23 eV, or 25% of the changes' mean size. That met our own marks. It had no case like this one, with such a species on this sort of substrate, so these values' errors may be larger. A transition metal's own line in a compound is less sure: r²SCAN missed 6 measured shifts of Ti, Cr, Fe and Co between gases by 0.45 eV on average, or 18% (HSE06 by 0.30 eV). The scale of Hf is set in a metallic crystal, and carries over to other materials less well. On such scales r²SCAN's binding energies of gases were off from measurements by -0.1 to +0.1 eV for Sn, -1.2 to -0.3 eV for Ti, -1.1 to -0.3 eV for Cr, +0.3 to +0.4 eV for Fe and +0.2 to +0.9 eV for Co (at most 0.3%), and no other element was tested. A distance between such a line and another element's has that error too, and shifts between like compounds should be surer. On the molecules by which we chose the PAW files, r²SCAN's shifts differed on average from those of all-electron PySCF, whose whole core relaxes, by 0.04 eV for Hf (2%; 3 molecules; 0.25 eV in the final-state part alone), 0.04 eV for N (1%; 8 molecules; 0.02 eV in the final-state part alone), 0.05 eV for C (1%; 10 molecules; 0.03 eV in the final-state part alone) and 0.04 eV for Ge (1%; 5 molecules; 0.10 eV in the final-state part alone). In tests on a few insulators and semiconductors, a line moved by 0.03 eV on average and 0.16 at most with the holes twice as far apart, at the same coverage (21 holes, in PBEsol); by 0.03 eV on average and 0.10 at most with a thicker slab (9 holes, in PBEsol); by 0.01 eV on average and 0.08 at most with a finer k-mesh (15 holes, in PBEsol); by 0.03 eV on average and 0.13 at most with a cutoff of 600 eV and exact projectors (9 holes, in r²SCAN). No shift of a surface species from a free molecule was checked against measurements, and such a one also has the error of the face's vacuum level. The lines are for this coverage, and include the field of the species in the other cells. In three PBEsol tests outside metals, a quarter of the coverage moved a line by 0.14 to 0.37 eV, or 14 to 27% of the species' change to the vacuum level. A line also depends on its structure: bonds 0.02 Å shorter moved one molecule's Hf 4f by 0.22 eV.", "substrate": {"about": "Its own lines are of a hole on one atom near the clean slab's middle, which is only 4 Å under its outermost atoms, moved by their initial-state shifts to the mean of that element's atoms there.", "binding_energy_eV": {"Ge 3d5/2": {"r²SCAN": 33.66, "HSE06": 33.71, "PBEsol": 33.7}}, "standard_deviation_of_those_atoms'_levels_in_r²SCAN_eV": {"Ge": 0.12}, "electronic_permittivity_in_the_slab's_middle_in_r²SCAN": 14.5, "change_of_the_vacuum_level_from_the_clean_face's_in_r²SCAN_eV": -0.83}, "lines": [{"line": "Hf 4f7/2", "atom": "Hf1", "which_is": "Hf in C9H24HfN3, bonded to 3 N, and to Ge of the surface", "atoms_like_it_with_itself": 1, "bond_lengths_ang": {"N": [2.0, 2.01, 2.01], "surface Ge": [2.79]}, "height_over_the_clean_face's_outermost_heavy_atom_ang": 2.8, "binding_energy_eV": {"r²SCAN": 19.98, "HSE06": 19.91, "PBEsol": 19.7}, "shifts": [{"from": "free Hf(NEtMe)4's Hf bonded to 4 N", "eV": {"r²SCAN": -0.16, "HSE06": -0.22, "PBEsol": -0.16}, "initial-state_part_in_r²SCAN_eV": 1.28, "final-state_part_in_r²SCAN_eV": -1.44}], "in_r²SCAN": {"bader_charge_without_and_with_the_hole_e": [2.15, 2.0], "species'_gain_of_bader_electrons_with_the_hole": 0.43, "correction_for_the_hole's_images_already_included_eV": 2.94}}, {"line": "N 1s", "atom": "N2", "which_is": "N in C9H24HfN3, bonded to 2 C and Hf", "atoms_like_it_with_itself": 3, "bond_lengths_ang": {"C": [1.45, 1.45], "Hf": [2.01]}, "height_over_the_clean_face's_outermost_heavy_atom_ang": 3.0, "binding_energy_eV": {"r²SCAN": 402.63, "HSE06": 402.63, "PBEsol": 402.77}, "shifts": [{"from": "free Hf(NEtMe)4's N bonded to 2 C and Hf", "eV": {"r²SCAN": -0.12, "HSE06": -0.19, "PBEsol": -0.16}, "initial-state_part_in_r²SCAN_eV": 1.2, "final-state_part_in_r²SCAN_eV": -1.32}], "in_r²SCAN": {"bader_charge_without_and_with_the_hole_e": [-1.3, -1.2], "species'_gain_of_bader_electrons_with_the_hole": 0.2, "correction_for_the_hole's_images_already_included_eV": 2.97}}, {"line": "C 1s", "atom": "C3", "which_is": "C in C9H24HfN3, bonded to 3 H and N", "atoms_like_it_with_itself": 3, "bond_lengths_ang": {"H": [1.1, 1.1, 1.11], "N": [1.45]}, "height_over_the_clean_face's_outermost_heavy_atom_ang": 1.9, "binding_energy_eV": {"r²SCAN": 290.15, "HSE06": 290.16, "PBEsol": 290.07}, "shifts": [{"from": "free Hf(NEtMe)4's C bonded to 3 H and N (the mean of 4 such atoms, at 290.79 eV in r²SCAN, which lie from 290.73 to 290.92)", "eV": {"r²SCAN": -0.63, "HSE06": -0.65, "PBEsol": -0.7}, "initial-state_part_in_r²SCAN_eV": 0.99, "final-state_part_in_r²SCAN_eV": -1.62}], "in_r²SCAN": {"bader_charge_without_and_with_the_hole_e": [0.4, -0.76], "species'_gain_of_bader_electrons_with_the_hole": 0.14, "range_of_the_like_atoms'_initial-state_shifts_from_this_one_eV": [-0.08, 0.06], "correction_for_the_hole's_images_already_included_eV": 2.83}}, {"line": "C 1s", "atom": "C4", "which_is": "C in C9H24HfN3, bonded to 2 H, N and C", "atoms_like_it_with_itself": 3, "bond_lengths_ang": {"H": [1.1, 1.1], "N": [1.45], "C": [1.52]}, "height_over_the_clean_face's_outermost_heavy_atom_ang": 4.0, "binding_energy_eV": {"r²SCAN": 290.62, "HSE06": 290.63, "PBEsol": 290.61}, "shifts": [{"from": "free Hf(NEtMe)4's C bonded to 2 H, N and C", "eV": {"r²SCAN": -0.19, "HSE06": -0.23, "PBEsol": -0.22}, "initial-state_part_in_r²SCAN_eV": 0.9, "final-state_part_in_r²SCAN_eV": -1.09}], "in_r²SCAN": {"bader_charge_without_and_with_the_hole_e": [0.43, -0.71], "species'_gain_of_bader_electrons_with_the_hole": 0.15, "range_of_the_like_atoms'_initial-state_shifts_from_this_one_eV": [-0.02, 0.04], "correction_for_the_hole's_images_already_included_eV": 3.13}}, {"line": "C 1s", "atom": "C5", "which_is": "C in C9H24HfN3, bonded to 3 H and C", "atoms_like_it_with_itself": 3, "bond_lengths_ang": {"H": [1.09, 1.09, 1.09], "C": [1.51]}, "height_over_the_clean_face's_outermost_heavy_atom_ang": 4.8, "binding_energy_eV": {"r²SCAN": 289.96, "HSE06": 289.94, "PBEsol": 289.93}, "shifts": [{"from": "free Hf(NEtMe)4's C bonded to 3 H and C", "eV": {"r²SCAN": -0.15, "HSE06": -0.18, "PBEsol": -0.18}, "initial-state_part_in_r²SCAN_eV": 0.84, "final-state_part_in_r²SCAN_eV": -0.99}], "in_r²SCAN": {"bader_charge_without_and_with_the_hole_e": [0.0, -1.1], "species'_gain_of_bader_electrons_with_the_hole": 0.14, "range_of_the_like_atoms'_initial-state_shifts_from_this_one_eV": [-0.01, 0.07], "correction_for_the_hole's_images_already_included_eV": 3.25}}, {"line": "Ge 3d5/2", "atom": "Ge6", "which_is": "surface Ge bonded to 3 Ge, and to Hf of the species", "atoms_like_it_with_itself": 1, "bond_lengths_ang": {"Ge": [2.47, 2.48, 2.52], "species Hf": [2.79]}, "height_over_the_clean_face's_outermost_heavy_atom_ang": 0.2, "binding_energy_eV": {"r²SCAN": 33.28, "HSE06": 33.37, "PBEsol": 33.36}, "shifts": [{"from": "the substrate's own line", "eV": {"r²SCAN": -0.38, "HSE06": -0.34, "PBEsol": -0.35}, "initial-state_part_in_r²SCAN_eV": -0.44, "final-state_part_in_r²SCAN_eV": 0.06}], "in_r²SCAN": {"bader_charge_without_and_with_the_hole_e": [-0.33, -0.57], "correction_for_the_hole's_images_already_included_eV": 2.52}}], "agreement_of_the_functionals": {"shifts_whose_sign_they_agree_on": 6, "shifts_whose_sign_they_disagree_on": 0, "their_mean_span": "0.05 eV, or 18% of the shifts' mean size"}, "clean_face's_top_atoms'_binding_energies_in_r²SCAN_eV": ["Ge bonded to H and 3 Ge, 0.0 Å deep: 33.81", "Ge bonded to 4 Ge, 1.3 Å deep: 33.65"], "structure": {"about": "In Å, with z along the outward normal. The atoms with lines are numbered, and the rest of the species and the slab's nearest atoms follow.", "cell_ang": [[11.313, 0.0, 0.0], [0.0, 11.313, 0.0], [0.0, 0.0, 27.0]], "atoms": ["Hf1 0.00 0.00 0.00", "N2 -1.85 -0.76 0.20", "C3 -2.60 -0.11 -0.86", "C4 -0.85 2.93 1.18", "C5 -1.91 -2.43 2.01", "Ge6 0.95 -0.49 -2.58", "C 1.50 -0.57 3.74", "C 2.08 -0.29 2.36", "N 1.29 -0.85 1.28", "C 1.45 -2.29 1.12", "H 1.41 -1.64 3.93", "H 0.51 -0.13 3.83", "H 2.14 -0.15 4.52", "H 2.15 0.79 2.22", "H 3.11 -0.69 2.30", "H 2.49 -2.56 0.91", "H 0.85 -2.65 0.27", "H 1.11 -2.85 2.00", "C -2.14 2.36 1.73", "N -0.04 1.94 0.50", "C 1.23 2.47 0.04", "H -1.93 1.53 2.41", "H -2.78 1.99 0.94", "H -2.68 3.13 2.29", "H -1.08 3.76 0.48", "H -0.26 3.38 1.99", "H 1.85 1.68 -0.40", "H 1.82 2.91 0.86", "H 1.11 3.23 -0.74", "C -2.70 -1.55 1.06", "H -2.59 -2.95 2.70", "H -1.21 -1.84 2.60", "H -1.35 -3.18 1.46", "H -3.37 -0.88 1.62", "H -3.35 -2.18 0.44", "H -1.95 0.56 -1.46", "H -3.41 0.52 -0.47", "H -3.03 -0.83 -1.56", "H 5.85 0.18 -1.34", "H 3.58 2.74 -1.37", "H -2.15 -3.04 -1.34", "H 3.22 -2.70 -1.37", "H 8.80 3.03 -1.33", "Ge -0.80 -1.47 -4.02", "Ge 1.93 1.29 -3.99", "Ge 2.74 -2.25 -2.77", "H 0.32 -5.50 -1.34", "Ge -1.80 -3.36 -2.80", "Ge 3.83 2.32 -2.83", "Ge 8.42 3.38 -2.79", "Ge 5.57 0.54 -2.81", "Ge 7.47 1.50 -4.03"]}, "run_times": ["the ground state of a slab in VASP, in PBEsol and then r²SCAN, with its answer to a field (116 atoms): 1,533 s on 16 vCPUs (Intel Xeon).", "the ground state of a slab in VASP, in PBEsol and then r²SCAN and then HSE06 (116 atoms): 4,114 s on 16 vCPUs (Intel Xeon).", "a core hole of a slab in VASP, in PBEsol and then r²SCAN, 6 runs (116 atoms): 525 to 822 s each on 16 vCPUs (AMD EPYC, Intel Xeon).", "a core hole of a slab in VASP, in PBEsol and then r²SCAN and then HSE06, 6 runs (116 atoms): 1,770 to 3,242 s each on 16 vCPUs (AMD EPYC, Intel Xeon)."]}